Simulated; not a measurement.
{"formula": "Ba3Au3O", "space_group": "C2/m", "property": "orbital make-up of the electronic states", "method": {"name": "r²SCAN, with Löwdin's projections of the states", "program": "our DFT code", "known_error": "In our tests on 61 crystals, our DFT code and VASP agreed within 0.05 eV on a centre and 1 point on a share nine times in ten, but another choice of orbitals often changes a share by 10 to 60% of itself, and typically moves a centre by 0.1 eV, or by 0.3 for an early metal's d and 0.7 for a metal's p."}, "notes": ["Our DFT code projects the states on free atoms' orbitals, made orthogonal by Löwdin's method, and our own script averages over energy, so counts and shares are approximate.", "A shell's centre is the mean energy of the middle 80% of its filled states, over all its element's atoms, and its marks are the means around their 10% and 90% points. Its count includes its share of the bonds, so a formally empty shell has one too.", "What a shell has below the lowest energy that is counted, as in the 2s bands of N, O and F, is left out, so its count can be short.", "Energies are from the Fermi level, and states are counted down to −12 eV, or −17 for Ba 5p. A shell may have gaps between its marks, so its centre is a mean and needn't be a level. Weight in a distant band can pull a mark far out, and the centre too.", "Densities of states are of both spins, and are converged to about 5%, except beside narrow peaks and in dips. Those at the Fermi level are averaged over about 0.1 eV, so beside a steep edge they take in its tail.", "The empty d shell of Ba is projected on for the shares, and not for the counts.", "The d shell of Ba is wide enough to take in part of the neighbours' states, so its weight at the Fermi level can be too high.", "These states are calculated without spin–orbit coupling, which would split Au 5d and Ba 5p."], "caution": "Some of these results are doubtful; see the notes after them.", "structure": {"cell": {"a": 7.714, "b": 12.198, "c": 9.319, "beta": 103.5}, "sites": [["Ba", "4i", 0.1794, 0, 0.3895], ["Ba", "8j", 0.2039, 0.3371, 0.211], ["Au", "4g", 0, 0.1172, 0], ["Au", "4h", 0, 0.2836, 0.5], ["Au", "4i", 0.342, 0, 0.0854], ["O", "4i", 0.1549, 0, 0.6544]], "relaxed_in": "r²SCAN", "starting_structure": "a calculated one from the Alexandria database"}, "values": {"filled_shells": {"Ba 5p": {"electrons_per_atom": 5.9, "centre_eV": -13.81, "lower_mark_eV": -14.1, "upper_mark_eV": -13.1}, "Au 5d": {"electrons_per_atom": 9.9, "centre_eV": -4.38, "lower_mark_eV": -5.2, "upper_mark_eV": -3.6}, "O 2p": {"electrons_per_atom": 5.2, "centre_eV": -3.35, "lower_mark_eV": -3.9, "upper_mark_eV": -3.0}}, "states_at_the_fermi_level_per_eV_per_atom": 0.62, "mean_states_per_eV_per_atom_in_ranges_from_the_fermi_level": {"−1.5 to 0 eV": 0.14, "−0.3 to 0 eV": 0.41, "0 to 0.3 eV": 0.52, "0 to 1.5 eV": 0.69}, "shares_at_the_fermi_level_percent": {"Ba 5d": 51, "Au 5d": 3, "O 2p": 2, "the rest": 45}, "states_at_the_fermi_level_per_eV_per_atom_of_its_element": {"Ba 5d": 0.73, "Au 5d": 0.038, "O 2p": 0.082}}, "ground_state": {"method": "r²SCAN", "program": "our DFT code", "energy_above_hull_meV_per_atom": 70, "magnetic_order": "none"}, "notes_on_the_results": {"notes": ["Within 1.5 eV of the Fermi level the density of states, per eV and atom and averaged over about 0.1 eV, is highest (0.88) at +1.25 eV. Unaveraged, it is under 0.002, as in a gap or a very light band, from about −0.98 to −0.58 eV.", "The rest of the states lies in shells that aren't named, such as most elements' outer s, or in no orbital, as between the atoms. At the Fermi level it is so large that the named shells are a poor description. Most metals' empty p shells aren't projected on, so their neighbours' counts and shares take in part of that weight."]}, "run_times": {"this_property": ["Our DFT code, r²SCAN single point with density of states, 2 runs (14 atoms, 144 k-points, 968-point k-mesh for the density of states): 73 to 89 s each on 16 vCPUs (AMD EPYC).", "Of these, the runs added for the analysis of the shells (methods run: r²SCAN) used 19 vCPU-minutes.", "Of these, the runs added for the analysis of the Fermi level (methods run: r²SCAN) used 24 vCPU-minutes.", "A calculation may also rest on runs that weren't added for it."]}}